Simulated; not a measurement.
{"formula": "KTa2Cl11", "space_group": "P-1", "property": "electric field gradients and quadrupole couplings", "method": {"name": "r²SCAN+rVV10", "program": "dft", "known_error": "In our tests on 74 crystals, 83 quadrupole couplings of various elements lay typically 10% from the measured ones, and within 25% four times in five, though small ones can be far off."}, "notes": ["The gradients are for atoms at rest. Vzz is the tensor's principal value of largest size. A coupling is the size of eQVzz/h, for the isotope's tabulated quadrupole moment Q (Stone, IAEA, INDC(NDS)-0833, 2021). A site's number counts its element's sites in the structure's order.", "Spin–orbit coupling is left out, which can move the gradients at and beside Ta. In our tests it moved some heavy elements' by next to nothing, and Bi's in Bi₂Se₃ by over half.", "The remaining notes are on the crystal's structure and ground state.", "The gap of a halide in r²SCAN+rVV10 is typically 25 to 35% too narrow, by our tests."], "caution": "Some of these results are doubtful; see the notes after them.", "values": {"sites": {"K": {"Vzz_1e21_V_per_m2": -0.55, "asymmetry": 0.54, "isotope": "39K", "quadrupole_coupling_size_MHz": 0.808, "highest_NQR_line_MHz": 0.423}, "Ta1": {"Vzz_1e21_V_per_m2": -4.06, "asymmetry": 0.89, "isotope": "181Ta", "quadrupole_coupling_size_MHz": 311, "highest_NQR_line_MHz": 60.9}, "Ta2": {"Vzz_1e21_V_per_m2": -23.5, "asymmetry": 0.52, "isotope": "181Ta", "quadrupole_coupling_size_MHz": 1801, "highest_NQR_line_MHz": 375}, "Cl1": {"Vzz_1e21_V_per_m2": 7.37, "asymmetry": 0.79, "Vzz_axis": "towards a neighbouring Ta", "isotope": "35Cl", "quadrupole_coupling_size_MHz": 14.6, "highest_NQR_line_MHz": 7.99}, "Cl2": {"Vzz_1e21_V_per_m2": 8.0, "asymmetry": 0.05, "Vzz_axis": "towards a neighbouring Ta", "isotope": "35Cl", "quadrupole_coupling_size_MHz": 15.8, "highest_NQR_line_MHz": 7.91}, "Cl3": {"Vzz_1e21_V_per_m2": 8.4, "asymmetry": 0.21, "Vzz_axis": "towards a neighbouring Ta", "isotope": "35Cl", "quadrupole_coupling_size_MHz": 16.6, "highest_NQR_line_MHz": 8.36}, "Cl4": {"Vzz_1e21_V_per_m2": 6.31, "asymmetry": 0.34, "Vzz_axis": "towards a neighbouring Ta", "isotope": "35Cl", "quadrupole_coupling_size_MHz": 12.5, "highest_NQR_line_MHz": 6.35}, "Cl5": {"Vzz_1e21_V_per_m2": 7.29, "asymmetry": 0.02, "Vzz_axis": "towards a neighbouring Ta", "isotope": "35Cl", "quadrupole_coupling_size_MHz": 14.4, "highest_NQR_line_MHz": 7.2}, "Cl6": {"Vzz_1e21_V_per_m2": 8.87, "asymmetry": 0.07, "Vzz_axis": "towards a neighbouring Ta", "isotope": "35Cl", "quadrupole_coupling_size_MHz": 17.5, "highest_NQR_line_MHz": 8.76}, "Cl7": {"Vzz_1e21_V_per_m2": -12.5, "asymmetry": 0.4, "Vzz_axis": "at 90° to its shortest bond (to Ta)", "isotope": "35Cl", "quadrupole_coupling_size_MHz": 24.7, "highest_NQR_line_MHz": 12.7}, "Cl8": {"Vzz_1e21_V_per_m2": 7.42, "asymmetry": 0.1, "Vzz_axis": "towards a neighbouring Ta", "isotope": "35Cl", "quadrupole_coupling_size_MHz": 14.7, "highest_NQR_line_MHz": 7.34}, "Cl9": {"Vzz_1e21_V_per_m2": 7.48, "asymmetry": 0.61, "Vzz_axis": "towards a neighbouring Ta", "isotope": "35Cl", "quadrupole_coupling_size_MHz": 14.8, "highest_NQR_line_MHz": 7.84}, "Cl10": {"Vzz_1e21_V_per_m2": 8.41, "asymmetry": 0.05, "Vzz_axis": "towards a neighbouring Ta", "isotope": "35Cl", "quadrupole_coupling_size_MHz": 16.6, "highest_NQR_line_MHz": 8.31}, "Cl11": {"Vzz_1e21_V_per_m2": 7.19, "asymmetry": 0.06, "Vzz_axis": "towards a neighbouring Ta", "isotope": "35Cl", "quadrupole_coupling_size_MHz": 14.2, "highest_NQR_line_MHz": 7.11}}}, "structure": {"cell": {"a": 6.706, "b": 6.85, "c": 16.876, "alpha": 79.11, "beta": 78.41, "gamma": 85.52}, "sites": [["K", "2i", 0.2439, 0.2419, 0.0091], ["Ta", "2i", 0.1686, 0.6714, 0.1626], ["Ta", "2i", 0.3271, 0.8277, 0.5909], ["Cl", "2i", 0.0046, 0.8757, 0.6579], ["Cl", "2i", 0.047, 0.0402, 0.8543], ["Cl", "2i", 0.0993, 0.5177, 0.8491], ["Cl", "2i", 0.0914, 0.6387, 0.3017], ["Cl", "2i", 0.2204, 0.709, 0.4875], ["Cl", "2i", 0.2567, 0.7189, 0.0101], ["Cl", "2i", 0.3164, 0.1676, 0.4997], ["Cl", "2i", 0.3825, 0.3852, 0.1664], ["Cl", "2i", 0.4128, 0.5216, 0.6549], ["Cl", "2i", 0.4473, 0.8729, 0.149], ["Cl", "2i", 0.4655, 0.9898, 0.674]], "relaxed_in": "r²SCAN+rVV10", "starting_structure": "a guess, made by putting other elements into another crystal's structure, and relaxing or resizing it with learned potentials"}, "ground_state": {"method": "r²SCAN+rVV10", "program": "dft", "energy_above_hull_meV_per_atom": 2, "magnetic_order": "none"}, "notes_on_the_results": {"notes": ["By Löwdin's projections, Cl10's p orbital along the axis of Vzz holds 1.69 electrons, and the two across it 1.85 each on average; Cl6's p orbital along the axis of Vzz holds 1.73 electrons, and the two across it 1.90 each on average; Cl7's p orbital along the axis of Vzz holds 1.90 electrons, and the two across it 1.73 each on average. These counts move charge from anions to cations, so they compare only between sites with like neighbours, and to about 0.03 electron. In our tests an imbalance of under 0.2 electron followed the gradient poorly.", "Where the asymmetry is near 1, Vzz's sign and axis say little.", "The remaining notes are on the crystal's structure and ground state.", "The crystal's relaxation moved far from the starting structure."]}, "run_times": {"this_property": ["r²SCAN+rVV10 single point with electric field gradients (28 atoms, 60 k-points): 42 s on 16 vCPUs (Intel Xeon).", "r²SCAN+rVV10 single point (28 atoms, 60 k-points): 47 s on 16 vCPUs (Intel Xeon).", "Together these used 24 vCPU-minutes."]}}